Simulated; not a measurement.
{"formula": "Cd4Te3Se", "space_group": "Pmm2", "property": "point defect", "of": {"defect": "interstitial H"}, "method": {"name": "r²SCAN+rVV10 supercell at one k-point, searched from several starting structures in PBEsol, corrected for its size, and set against HSE06's band edges", "program": "VASP 6.6.1, with our DFT code for the band edges and the permittivity, and pydefect 0.10.1 for the correction", "known_error": "Hydrogen's levels were 0.07 eV from measured ones on average in eight semiconductors; formation energies were 0.5 eV off for Schottky and Frenkel pairs, nearly all in halides, and a like calculation of neutral oxygen vacancies was 0.8 eV off."}, "notes": ["Charges from +1 to −1 were calculated, in a supercell of 48 atoms whose images lie 11.1 Å apart. There, at one mean-value k-point, away from Γ, VASP relaxed eleven defect structures with PBEsol, and then, with r²SCAN+rVV10, the best at each charge that the defect held. A relaxation stops, often at its first step in the second functional, once it is predicted to gain under 4 meV more in the first or 8 meV in the second, and that gain is counted. One that runs out of steps may have up to 50 meV left. The size correction (after Kumagai and Oba) uses a static permittivity of 10.4 to 10.5 by axis.", "H₂ is taken as no richer than at 1000 K and 1 bar, and all else is at 0 K.", "Only its likeliest places were calculated, so a lower one may have been missed. Only the nearest neighbours are listed, so longer bonds may be left out.", "The remaining notes are on the crystal's structure and ground state.", "Without spin–orbit coupling, a narrow gap in r²SCAN+rVV10 of a compound of Sb, Te, Hg or Tl can be too wide as well as too narrow.", "With spin–orbit coupling a gap in r²SCAN+rVV10 is usually too narrow, so it needn't be nearer the real one than the gap without."], "structure": {"cell": {"a": 4.538, "b": 9.084, "c": 6.394}, "sites": [["Cd", "1a", 0, 0, 0], ["Cd", "1b", 0, 0.5, 0.0353], ["Cd", "2h", 0.5, 0.2618, 0.5], ["Te", "1c", 0.5, 0, 0.2603], ["Te", "2g", 0, 0.2581, 0.7595], ["Se", "1d", 0.5, 0.5, 0.2581]], "relaxed_in": "r²SCAN+rVV10", "starting_structure": "a calculated one from the Materials Project"}, "values": {"host_band_gap_eV": 1.39, "stable_charges": [1, -1], "transition_levels": [{"charges": "+1/-1", "above_valence_band_eV": 1.07, "below_conduction_band_eV": 0.32}], "formation_energy_with_fermi_level_at_valence_band_top_eV": {"+1": 0.91, "-1": 3.06}, "formation_energy_with_fermi_level_in_mid_gap_eV": 1.61, "growth_for_these_energies": {"favours_the_defect": "most", "chemical_potentials_from_elements_at_0_K_eV": {"H": -0.71}, "in_equilibrium_with": ["H₂ gas at 1000 K and 1 bar"]}}, "ground_state": {"method": "r²SCAN+rVV10", "program": "our DFT code", "energy_above_hull_meV_per_atom": 8, "magnetic_order": "none"}, "notes_on_the_results": {"notes": ["Aligned by the mean electrostatic potential, HSE06's valence-band top lies 0.22 eV below r²SCAN+rVV10's, and its conduction-band bottom 0.20 eV above r²SCAN+rVV10's, whose gap is 0.97 eV with the supercell's settings. These values leave out spin–orbit coupling, which narrows the ground state's gap by 0.21 eV. Unless it is said below, a deep level stays put while those edges move, so its depth changes by that edge's shift.", "The level (+1/−1) takes more than one electron at once (negative U), and there the charge 0 lies 0.31 eV higher by a hydrogen-like estimate.", "At a charge of +1, it has 1 Se at 1.49 Å, and one Cd atom has moved 0.8 Å away from it. At a charge of −1, it has 2 Cd at 1.92 to 1.97 Å."]}, "run_times": {"this_property": ["Our DFT code, r²SCAN single point, 2 runs (8 atoms): 12 s (36 k-points) and 19 s (140 k-points) on 4 vCPUs.", "Our DFT code, r²SCAN single point with band energies, 3 runs (8 atoms): from 8 s (36 k-points, bands at 4 k-points) to 22 s (36 k-points, bands at 78 k-points) on 4 vCPUs, summing to 50 s.", "Our DFT code, HSE06 single point with band energies (8 atoms, 72 k-points, bands at 1 k-point): 98 s on 16 vCPUs (AMD EPYC).", "Our DFT code, r²SCAN DFPT Γ-point phonons, permittivity and Born charges with their ground state (8 atoms, 96 k-points, 350-point k-mesh for the density and further k-points of its own for the field's response): 18 min on 4 vCPUs (Intel Xeon 6975P-C).", "pydefect, finite-size charge corrections, 14 runs: 2 to 4 s each on 4 vCPUs (AMD EPYC), summing to 36 s.", "Its runs, timed or not, include those on the perfect crystal, and any on an element, but not those behind its hull of competing phases."]}}